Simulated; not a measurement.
{"formula": "Rh2PdZn4", "space_group": "I4/mmm", "property": "electric field gradients and quadrupole couplings", "method": {"name": "r²SCAN", "program": "our DFT code", "known_error": "In our tests on 74 crystals, 83 quadrupole couplings of various elements lay typically 10% from the measured ones, and within 25% four times in five, though small ones can be far off."}, "notes": ["The gradients are for atoms at rest. Vzz is the tensor's principal value of largest size. A coupling is the size of eQVzz/h, for the isotope's tabulated quadrupole moment Q (Stone, IAEA, INDC(NDS)-0833, 2021).", "The gradient at Pd is what is left of large parts that cancel. In our repeats of gradients over 0.3 × 10²¹ V/m² that passed our other checks, our DFT code's and VASP's sizes differed by over a quarter at 3 of 36 sites of Pd and 12 of 55 of Pt."], "caution": "Some of these results are doubtful; see the notes after them.", "structure": {"cell": {"a": 5.895, "c": 5.985}, "sites": [["Rh", "4c", 0, 0.5, 0], ["Pd", "2a", 0, 0, 0], ["Zn", "8f", 0.25, 0.25, 0.25]], "relaxed_in": "r²SCAN", "starting_structure": "a calculated one from the Alexandria database"}, "values": {"sites": {"Rh": {"Vzz_1e21_V_per_m2": -4.74, "asymmetry": 0.67}, "Pd": {"Vzz_1e21_V_per_m2": 7.55, "asymmetry": 0.0, "isotope": "105Pd", "quadrupole_coupling_size_MHz": 120, "highest_NQR_line_MHz": 36.1}, "Zn": {"Vzz_1e21_V_per_m2": 7.89, "asymmetry": 0.28, "Vzz_axis": "at 65° to its shortest bond (to Pd)", "isotope": "67Zn", "quadrupole_coupling_size_MHz": 23.3, "highest_NQR_line_MHz": 6.88}}}, "ground_state": {"method": "r²SCAN", "program": "our DFT code", "energy_above_hull_meV_per_atom": 32, "magnetic_order": "none"}, "notes_on_the_results": {"notes": ["At Rh and Pd, a coarser mesh of k-points may change the gradient by up to a quarter, or by 0.04 × 10²¹ V/m² where it is small."]}, "run_times": {"this_property": ["Our DFT code, r²SCAN single point with electric field gradients (7 atoms, 16×16×16 k-mesh): 14 s on 16 vCPUs (AMD EPYC).", "Our DFT code, r²SCAN single point with electric field gradients (7 atoms, 1,944 k-points): 23 s on 4 vCPUs (AMD EPYC).", "Together these used 5.3 vCPU-minutes."]}}